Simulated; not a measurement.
{"formula": "Cs2BaCeF8", "space_group": "I-4m2", "property": "relaxed structure and formation energy", "method": {"name": "r²SCAN", "program": "dft", "known_error": "On oxides and halides in our tests, it missed measured formation enthalpies by 0.07 eV per atom and volumes by 1% on average. Its competing phases and elements may have used any of our builds. Put on one zero, their energies agreed within 0.13 meV per atom in nine of ten, but about one magnetic run in fifty ended in another state."}, "notes": ["A learned potential took the relaxation's first steps, and DFT finished it. No distortion of lower symmetry was looked for, except any that an order of spins or orbitals brings, so the crystal may be unstable against one.", "The hull is built from a list of measured and predicted phases of these elements, in the same method. Most of those were relaxed by a learned potential and then loosely by DFT, which in a few left the potential's cell as it was.", "A label such as Cs1 counts that element's sites, in the structure's order.", "The formation energy is relative to bcc Cs, bcc Ba, fcc Ce and F₂ molecules.", "Our list of phases has no other structure of this formula, so none was compared.", "The gap of a halide in r²SCAN is typically 25 to 35% too narrow, by our tests."], "values": {"formation_energy_eV_per_atom": -3.728, "energy_above_hull_meV_per_atom": 29, "cohesive_energy_eV_per_atom": 4.93, "band_gap_eV": 2.92, "gap_is_direct": false, "least_direct_gap_eV": 2.93, "density_g_per_cm3": 4.75, "volume_Å3_per_atom": 20.24, "magnetic_order": "none", "dimensions_of_bonding": 3, "is_polar": false, "nearest_neighbours_Å": {"Ce–F": 2.3, "Ba–F": 2.73, "Cs–F": 2.9}, "neighbours": {"Cs1": "8 F at 2.90 Å [distorted CsF₈ cube]", "Cs2": "8 F at 3.00 Å [distorted CsF₈ cube]", "Ba": "8 F at 2.73 Å [distorted BaF₈ cube]", "Ce": "8 F at 2.30 Å [CeF₈ cube]", "F": "1 Ce at 2.30 Å, 1 Ba at 2.73 Å and 2 Cs at 2.90 and 3.00 Å"}, "lowest_mixture_of_other_formulas": [{"formula": "Cs2CeF6", "space_group": "P-3m1", "share_of_atoms": 0.75, "formation_energy_eV_per_atom": -3.615, "structure_is_from": "Alexandria"}, {"formula": "BaF2", "space_group": "Fm-3m", "share_of_atoms": 0.25, "formation_energy_eV_per_atom": -4.183, "structure_is_from": "the Materials Project"}], "energy_above_that_mixture_meV_per_atom": 29}, "structure": {"cell": {"a": 6.463, "c": 11.63}, "sites": [["Cs", "2a", 0, 0, 0], ["Cs", "2c", 0, 0.5, 0.25], ["Ba", "2b", 0, 0, 0.5], ["Ce", "2d", 0, 0.5, 0.75], ["F", "16j", 0.1939, 0.2836, 0.6363]], "relaxed_in": "r²SCAN", "before_relaxation": {"source": "a calculated one from the Alexandria database", "space_group": "I-4m2", "cell": {"a": 6.51, "c": 11.821}, "sites": [["Cs", "2a", 0, 0, 0], ["Cs", "2c", 0, 0.5, 0.25], ["Ba", "2b", 0, 0, 0.5], ["Ce", "2d", 0, 0.5, 0.75], ["F", "16j", 0.1945, 0.2839, 0.6368]]}}, "notes_on_the_results": {"notes": ["Through its 8 F, Ba shares edges with 4 Ce. Through its 8 F, Ce shares edges with 4 Ba. That count leaves out Cs.", "No moments survive from a start with parallel spins.", "The band gap is indirect, from a point near k = (0.54, 0, 0) to the zone-boundary point k = (0, 0, 1). The least direct gap lies at a point near k = (0.54, 0, 0). Here k is in the reciprocal axes of the conventional cell."]}, "run_times": {"relaxation_and_ground_state": ["The learned potential PET-MAD, first guess at the structure, which DFT may not use (12 atoms): 12 s on 4 vCPUs (AMD EPYC).", "r²SCAN single point, 2 runs (12 atoms): 23 s (36 k-points, spin-polarised) and 31 s (200 k-points) on 4 vCPUs (Intel Xeon).", "r²SCAN relaxation (12 atoms, 36 k-points, 5 steps): 24 s on 4 vCPUs (Intel Xeon).", "r²SCAN single point with band energies, 2 runs (12 atoms, 36 k-points): 27 s (bands at 18 k-points) and 33 s (bands at 50 k-points) on 4 vCPUs (Intel Xeon).", "Together these used 10 vCPU-minutes."]}}